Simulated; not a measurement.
{"formula": "NiTa2O6", "space_group": "P4_2/mnm", "property": "relaxed structure and ground state", "method": {"name": "B3LYP", "program": "dft", "in_general": "The crystal is relaxed with density functional theory in a plane-wave PAW code, using B3LYP, a hybrid functional that was fitted to molecules, with a fifth of exact exchange, with spin. DFT starts from a learned potential's guess (PET-MAD or PET-OMat) where that lies near the starting structure, and from the starting structure too where the guess goes far. A few collinear magnetic orders are tried wherever a moment survives, and the relaxation keeps the starting symmetry unless such an order lowers it. All this is at 0 K, for perfectly ordered crystals, without zero-point energy, spin–orbit coupling, a Hubbard U or long-range dispersion forces. Here r²SCAN relaxes each crystal first and searches its magnetic orders. B3LYP then relaxes it again on a coarser k-mesh, and its energy is corrected to the usual mesh by the change that r²SCAN shows between the two. In HSE06, where we tested it, that leaves an error of about 2 meV per atom in an insulator, and up to 20 in a metal. Where both functionals give a crystal no moments and a gap of over 0.15 eV, and r²SCAN shows that the coarser mesh displaces its structure, that is corrected in the same way.", "caveats": ["Elemental Ni's magnetic order and energy are in doubt, since its d orbitals have several states. In our tests in HSE06, a ferromagnet of lower symmetry lay 0.05 eV per atom below the cubic one that was compared."]}, "notes": ["Elemental Ni's magnetic order and energy are in doubt, since its d orbitals have several states. In our tests in HSE06, a ferromagnet of lower symmetry lay 0.05 eV per atom below the cubic one that was compared."], "values": {"volume_Å3_per_atom": 11.59, "density_g_per_cm3": 8.22, "formation_energy_eV_per_atom": -2.793, "band_gap_eV": 4.63, "least_direct_gap_eV": 4.71, "magnetic_order": "antiferromagnetic", "net_spin_moment_μB_per_formula_unit": 0.0, "largest_atomic_spin_moment_μB": 1.7}, "structure": {"cell": {"a": 4.769, "c": 9.176}, "sites": [["Ni", "2a", 0, 0, 0], ["Ta", "4e", 0, 0, 0.3311], ["O", "4f", 0.3117, 0.3117, 0], ["O", "8j", 0.2969, 0.2969, 0.3243]], "relaxed_in": "B3LYP", "starting_structure": "a measured one from the Crystallography Open Database", "before_relaxation": {"space_group": "P4_2/mnm", "cell": {"a": 4.722, "c": 9.15}, "sites": [["Ni", "2a", 0, 0, 0], ["Ta", "4e", 0, 0, 0.3316], ["O", "4f", 0.307, 0.307, 0], ["O", "8j", 0.297, 0.297, 0.327]]}}, "measured": ["Measured at an unlisted temperature: a = 4.722 Å and c = 9.150 Å (Müller-Buschbaum and Wichmann, Zeitschrift für anorganische und allgemeine Chemie, 1986; COD 2002356). The relaxed volume is 2.3% larger. In the measured cell, the relaxed fractional coordinates put every atom within 0.04 Å of its measured place."], "notes_on_the_results": {"notes": ["Relaxed NiTa₂O₆: space group P4_2/mnm, 18 atoms in the primitive cell, 11.59 Å³ per atom, 8.22 g/cm³", "Neighbours: Ni has 6 O (2 at 2.10 and 4 at 2.12 Å) [NiO₆ octahedron, angles 81 to 99°]. Ta has 6 O (2 at 1.98 and 4 at 2.00 Å) [TaO₆ octahedron, angles 79 to 97°]. O1 has 2 Ta at 2.00 Å and 1 Ni at 2.10 Å. O2 has 2 Ta at 1.98 and 2.00 Å and 1 Ni at 2.12 Å. The shortest Ni–Ta distance is 3.04 Å and Ta–Ta 3.10 Å.", "Formation energy: −2.793 eV per atom, from ferromagnetic fcc Ni (space group Fm-3m), bcc Ta (space group Im-3m) and O₂ molecules.", "Magnetism: antiferromagnetic, with no net moment. Spins are opposed in half of the Ni–Ni pairs at 4.77 Å and in half at 5.69 Å. The spins form (100) layers 2.4 Å apart, two up and two down. The moments within atomic spheres, whose radii are about 0.4 of each atom's shortest bond and so grow with it, are Ni ±1.70, O2 ±0.04 μB. r²SCAN searched the magnetic orders from six collinear starts, and its best with opposed spins was then relaxed in B3LYP, as were parallel spins. In B3LYP it lies 3.5 meV per Ni below them. In r²SCAN itself, the best order with opposed spins lies 6.6 meV per Ni below parallel spins.", "r²SCAN had relaxed the crystal to 11.28 Å³ per atom.", "Band gap (B3LYP): 4.63 eV, indirect. The least direct gap is 4.71 eV. That is in the zone of the magnetic cell, which is twice as large as the crystal's primitive cell and folds its bands. On this structure r²SCAN's gap is 2.83 eV, and direct."]}, "run_times": {"this_calculation": ["r²SCAN single point, 11 runs: from 8 s (18 atoms, 36 k-points, light settings) to 77 s (36 atoms, 18 k-points, spin-polarised, light settings) on 4 vCPUs, summing to 6.5 min.", "r²SCAN single point, 5 runs (spin-polarised): from 9 s (36 atoms, 3×3×3 k-mesh, light settings) to 41 s (36 atoms, 96 k-points) on 16 vCPUs (AMD EPYC), summing to 2.3 min.", "r²SCAN relaxation (18 atoms, 75 k-points, spin-polarised, 6 steps): 22 s on 16 vCPUs (AMD EPYC).", "B3LYP single point, 4 runs (spin-polarised): from 46 s (18 atoms, 32 k-points) to 11 min (36 atoms, 16 k-points) on 16 vCPUs, summing to 21 min.", "PBEsol+U single point, 2 runs (spin-polarised): 13 s (18 atoms, 18 k-points) and 48 s (36 atoms, 12 k-points) on 4 vCPUs (AMD EPYC).", "B3LYP relaxation, 2 runs (spin-polarised, 7 steps): 3.6 min (18 atoms, 32 k-points) and 26 min (36 atoms, 16 k-points) on 16 vCPUs (AMD EPYC).", "r²SCAN single point with band energies, 3 runs (36 atoms, 90 k-points, spin-polarised): from 57 s (bands at 16 k-points) to 85 s (bands at 56 k-points) on 16 vCPUs (AMD EPYC), summing to 3.4 min.", "B3LYP single point with band energies, 2 runs (36 atoms, 45 k-points, spin-polarised): 4.5 min (bands at 3 k-points) and 7.3 min (bands at 1 k-point) on 32 vCPUs.", "Together these used 22 vCPU-hours."]}}